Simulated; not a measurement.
{"kind": "the pinning of a ferroelectric domain wall by a point defect", "material": "HfO₂", "phase": "the polar orthorhombic phase (Pca2₁), with its long axis a, its polar and spacer layers of oxygen stacked along b, and its polar axis c. Its non-polar parent is taken as the cubic fluorite", "condition": "on its own relaxed lattice", "wall": "180° wall on (110), with the tetragonal pattern reversed and the polar layers in register", "domains": "B is A under the operation (a,b,−c) about a cation's site of the cubic fluorite. The tetragonal pattern is the oxygen columns' alternating shift along a.", "route": "As the wall moves, the threefold oxygens pass through the cations' plane, into the next tetrahedron along c.", "defect": "a vacancy of O, with a charge of +2", "site": "at (0.25, 0.75, 0.25) of the non-polar parent's cell. The oxygen's site has 3 cation neighbours in A and 3 in B", "method": "Plane-wave PAW DFT at 0 K, with no applied field and no zero-point energy, in our DFT code, whose builds are named with the runs below. The main method is r²SCAN+rVV10, on whose forces the structures were relaxed. The periodic cell has 216 sites and two walls, and is 33 Å long. Its vectors are held at the clean cell's, midway through a step. The defect repeats every 8.8 Å along the wall, one to 73 Å², and every energy is for that area. A uniform background balances its charge, with no correction. Its images make a charged sheet, whose field can attract a wall that is more polarisable than a domain. One wall was put at 4 places, 3.6 Å apart. At each, the defect began on its own site, wherever the switching had carried that, and its diffusion wasn't searched. Deep in a domain the defect lies 10.0 Å or more from either wall. Each time DFT relaxed it, the learned potential PET-MAD then relaxed 11 shaken copies, and DFT tried the lowest other forms that it found, and those from the wall's other places, if any. PET-MAD also relaxed up to 23 starts each time with one nearby oxygen moved by about 1 Å. DFT tried up to three low forms from those, and any like forms from the other places, short of a hop, which lowered none of the structures. Switching carries the defect along, and a wall that leaves it behind wasn't calculated. A wall's stated distance leaves out any slide or lean of under a fifth of a step. At its lowest place, the host's moves and any empty site count from a clean cell whose wall lies only about there, which can shift them by 0.1 Å or more. A climbing elastic band joins each place to the next. It began on the clean wall's path, and on another too where PET-MAD found a lower one from other orders of the moving rows. Those bands passed a lower form, which was relaxed as a further place, without shaken copies. Its band was split there, and the parts were relaxed again. The values in r²SCAN, PBEsol, LDA and HSE06 are single points on the main method's structures, stretched to each one's own lattice, which tend to agree better than separate relaxations would. Our DFT code's energies are on a shifted 2×2×1 k-mesh, at a cutoff of 540 eV (510 in HSE06). Its search for lower electronic states was on for each of those points, which were closed shells, without spin.", "numerical_checks": "For 55 cases in AlN, GaN and ZnO, a cell of 1.5 or 2 times the area, with longer columns, changed 54 bindings by 0.012 eV on average (7% of their mean size, and 0.15 eV at most, though some under 0.04 eV rose by half or more), and one by 0.22 eV, or 46% (GaN's N vacancy with a charge of +3, which took another form in the wider cell). But the barrier through the defect, less the clean wall's, fell in 46 of the 47 that have one, on average by about 100% of its mean size, and in nine enough to change its sign. For three defects in PbTiO₃, at 2.25 times the area, those two changes were 27% and 87%. For six at HfO₂'s Pbca wall, at twice the area, they were 7% and 104%, and for a charged vacancy the second changed sign. At another of HfO₂'s (010) walls three bindings fell by 8 to 38%, most for a charged vacancy that had held the wall partway through a step. So barriers, and such bindings, hold only for the cell that is named. Other walls of fluorites, and the niobates, hadn't been compared so. In 16 cases VASP's bindings on the same structures differed by 4% on average. Three times as many shaken copies changed none of 15 defects in AlN, HfO₂ and PbTiO₃ by over 1 meV, but shakes can miss a lower form altogether. Only fluorites can have had such starts, and the method says if they did. ", "series": ["The 180° wall on (110), with the tetragonal pattern reversed and the polar layers in register, moving so that the threefold oxygens pass through the cations' plane, into the next tetrahedron along c, in HfO₂, on its own relaxed lattice, with a defect at (0.25, 0.75, 0.25) of the non-polar parent's cell, in a supercell of 216 sites, changing the defect", "The 180° wall on (110), with the tetragonal pattern reversed and the polar layers in register, moving so that the threefold oxygens pass through the cations' plane, into the next tetrahedron along c, with a vacancy of O, with a charge of +2, at (0.25, 0.75, 0.25) of the non-polar parent's cell, in a supercell of 216 sites, changing the crystal"], "lab_check": "No measured wall energy, barrier or binding energy was found for HfO₂ or ZrO₂, so these values are unchecked. Of the first twelve 180° walls calculated in Hf₀.₅Zr₀.₅O₂, the main method's lowest is the one that is locally Pbca, which is the one that has been imaged (PMC8814215). That is a weak test, since earlier calculations agree. A preprint's line scans find more La at two of HfO₂'s walls than in the domains (arXiv:2603.15041), and our mark, set beforehand, was that La paired with a vacancy binds by over 0.05 eV at more than half of the walls. It does so at four of the six that were calculated, one of them by only 0.07 eV, and the other two give no binding, since the vacancy hops. That too is weak, as it tests only a sign, and our rule for telling a hop was settled after those runs.", "doubts": ["Some of these results are doubtful; see the notes after them."], "frame": "The wall lies in the xy plane, with the domain A above it and B below, and a step moves it upwards, so that B grows. From the non-polar parent, A's cations are shifted against its anions towards +x, and B's towards −x, and at a 90° wall both towards +z as well. A row is a line of atoms along x.", "meanings": "The binding energy is how far the lowest of the wall's places lies below the defect deep in the domain that it prefers. It's about zero or negative for a defect that repels the wall. It's counted from the named site, and another may be far lower even in a domain. The highest climb is the largest rise from any place to a later one as the wall passes, where steps beyond those calculated are taken to have the clean barrier.", "binding_energy_eV": {"r²SCAN+rVV10": 0.933, "r²SCAN": 0.963, "PBEsol": 0.865, "LDA": 0.855, "HSE06": 1.014}, "energy_deep_in_B_less_that_deep_in_A_eV": {"r²SCAN+rVV10": -0.001, "r²SCAN": -0.002, "PBEsol": 0.0, "LDA": 0.0, "HSE06": -0.003}, "clean_wall's_barrier_eV": {"r²SCAN+rVV10": 0.264, "r²SCAN": 0.283, "PBEsol": 0.276, "LDA": 0.271, "HSE06": 0.308}, "barrier_of_the_step_through_the_defect_upwards_and_downwards_eV": {"r²SCAN+rVV10": [0.266, 1.26], "r²SCAN": [0.263, 1.287], "PBEsol": [0.268, 1.183], "LDA": [0.28, 1.185], "HSE06": [0.274, 1.366]}, "highest_climb_to_pass_the_defect_upwards_and_downwards_eV": {"r²SCAN+rVV10": [1.198, 1.26], "r²SCAN": [1.246, 1.287], "PBEsol": [1.141, 1.183], "LDA": [1.126, 1.185], "HSE06": [1.322, 1.366]}, "agreement": "The methods agree on the sign of the defect's binding energy to the wall, and span 16% of the largest value. The methods agree on the sign of the barrier of the step through the defect, as the mean of its two directions, less the clean wall's, and span 12% of the largest value. The methods agree on the sign of the highest climb to pass the defect, in the harder direction, less the clean wall's barrier, and span 14% of the largest value.", "as_the_wall_passes": {"states": ["defect deep in A", "wall 6.3 Å below the defect", "top of band 1", "wall 3.6 Å below the defect", "top of band 2", "wall 2.7 Å below the defect", "top of band 3", "wall 0.9 Å above the defect", "top of band 4", "wall 4.5 Å above the defect", "defect deep in B"], "energies_eV": {"r²SCAN+rVV10": [0.0, 0.002, 0.183, -0.12, 0.101, 0.06, 0.326, -0.934, 0.195, -0.021, -0.001], "r²SCAN": [0.0, -0.001, 0.207, -0.101, 0.114, 0.059, 0.322, -0.965, 0.208, -0.032, -0.002], "PBEsol": [0.0, 0.0, 0.2, -0.108, 0.105, 0.05, 0.318, -0.866, 0.212, -0.026, 0.0], "LDA": [0.0, 0.003, 0.192, -0.132, 0.1, 0.05, 0.33, -0.855, 0.219, -0.015, 0.0], "HSE06": [0.0, 0.001, 0.242, -0.093, 0.142, 0.075, 0.349, -1.017, 0.252, -0.027, -0.003]}}, "in_r²SCAN+rVV10": {"clean_wall_energy_mJ_per_m2": 171, "single_domain": {"lattice_Å": {"a": 5.231, "b": 5.018, "c": 5.043}, "change_of_polarisation_as_the_wall_passes_by_Berry_phases_µC_per_cm2": 136.1}, "deep_in_A": {"a vacancy of O": {"distances_of_the_nearest_counter_ions_from_the_empty_site_Å": [2.29, 2.34, 2.36, 3.25]}, "furthest_move_of_a_host_atom": "O, by 0.36 Å"}, "deep_in_B": {"a vacancy of O": {"distances_of_the_nearest_counter_ions_from_the_empty_site_Å": [2.3, 2.33, 2.35, 3.25]}, "furthest_move_of_a_host_atom": "O, by 0.37 Å"}, "at_the_lowest_of_the_wall's_places": {"a vacancy of O": {"distances_of_the_nearest_counter_ions_from_the_empty_site_Å": [2.2, 2.23, 2.46, 3.17]}, "furthest_move_of_a_host_atom": "O, by 0.52 Å"}}, "from_the_last_filled_level_to_the_first_empty_one_on_the_k-mesh_deep_in_A_deep_in_B_and_at_the_lowest_place_eV": {"about": "The charged sheet bends the bands across this cell, which can narrow these by 1 eV or more, and in a squat cell its images can widen them. So they're neither the crystal's gap nor a lone defect's level.", "r²SCAN+rVV10": [3.46, 3.5, 4.09], "HSE06": [4.49, 4.54, 5.11], "with_the_walls_and_no_defect": {"r²SCAN+rVV10": 4.99, "HSE06": 6.12}}, "structure_in_r²SCAN+rVV10": {"about": "The atoms within 3.9 Å of the defect at the lowest of the wall's places, in Å from it.", "atoms": ["O -1.396 1.376 0.176", "O -0.825 -1.760 0.894", "Hf 0.308 2.000 -0.865", "O 1.971 -0.560 -0.866", "Hf 0.482 -2.053 -0.725", "Hf -2.232 -0.264 0.998", "O -0.366 -1.214 -2.341", "O 0.946 2.393 1.058", "O -0.908 0.161 2.696", "O 1.611 0.094 2.443", "O 1.645 -2.142 1.135", "O -2.795 -0.804 -0.933", "O -0.963 1.441 -2.563", "Hf 3.013 -0.297 0.951", "O 1.556 1.530 -2.436", "Hf 0.366 -1.652 2.811", "Hf 0.348 1.829 2.959", "Hf -2.227 -0.246 -2.804", "O 3.247 1.588 0.178", "O -0.927 -3.624 -0.892", "O -0.927 3.629 -0.952"]}, "notes_on_the_results": {"doubts": ["The clean barrier in this cell is 20% above that of the same wall in its narrowest cell, for equal areas."]}, "run_times": ["r²SCAN+rVV10 relaxation of the unit cell in our DFT code, with starts or steps proposed by the learned potential PET-MAD, and its Berry phases (12 atoms): 73 s on 8 vCPUs (AMD EPYC).", "r²SCAN+rVV10 relaxations and elastic bands of a clean wall in our DFT code, with starts or steps proposed by the learned potential PET-MAD (108 atoms): 3,180 s on 8 vCPUs (AMD EPYC).", "r²SCAN+rVV10 single points in our DFT code, with a search for lower electronic states, 3 runs (108 to 216 atoms): 333 to 3,656 s each on 16 vCPUs (AMD EPYC, Intel Xeon).", "r²SCAN+rVV10 relaxations and elastic bands of the clean wall in the defect's cell, in our DFT code, with starts or steps proposed by the learned potential PET-MAD (216 atoms): 3,524 s on 32 vCPUs (AMD EPYC).", "r²SCAN+rVV10 relaxations of the defect with the wall at one place, in our DFT code, with starts or steps proposed by the learned potential PET-MAD, 7 runs (215 atoms): 82 to 1,329 s each on 16 vCPUs (AMD EPYC, Intel Xeon).", "r²SCAN+rVV10 relaxations in our DFT code, where the defect's forms at the wall's places differed, from each other's, 2 runs: 6 s each on 16 vCPUs (AMD EPYC, Intel Xeon).", "a search by the learned potential PET-MAD for forms of the defect with one anion moved far, and r²SCAN+rVV10 relaxations in our DFT code of any low ones, 6 runs: 253 to 374 s each on 16 vCPUs (AMD EPYC, Intel Xeon).", "r²SCAN+rVV10 elastic bands of one step of the wall, in our DFT code, with starts or steps proposed by the learned potential PET-MAD, 3 runs (215 atoms): 1,992 to 3,907 s each on 16 vCPUs (AMD EPYC, Intel Xeon 6975P-C).", "r²SCAN+rVV10 elastic band in our DFT code, repeated with more images, with starts or steps proposed by the learned potential PET-MAD, 2 runs (215 atoms): 2,156 to 4,123 s each on 16 vCPUs (Intel Xeon).", "r²SCAN relaxation of the unit cell in our DFT code, with starts or steps proposed by the learned potential PET-MAD, and its Berry phases (12 atoms): 61 s on 8 vCPUs (AMD EPYC).", "r²SCAN single points in our DFT code, with a search for lower electronic states, 2 runs (215 to 216 atoms): 2,566 to 7,718 s each on 16 vCPUs (Intel Xeon).", "PBEsol relaxation of the unit cell in our DFT code, with starts or steps proposed by the learned potential PET-MAD, and its Berry phases (12 atoms): 63 s on 8 vCPUs (AMD EPYC).", "PBEsol single points in our DFT code, with a search for lower electronic states, 2 runs (215 to 216 atoms): 674 to 855 s each on 16 vCPUs (AMD EPYC, Intel Xeon).", "LDA relaxation of the unit cell in our DFT code, with starts or steps proposed by the learned potential PET-MAD, and its Berry phases (12 atoms): 55 s on 8 vCPUs (AMD EPYC).", "LDA single points in our DFT code, with a search for lower electronic states, 2 runs (215 to 216 atoms): 554 to 887 s each on 16 vCPUs (Intel Xeon).", "HSE06 relaxation of the unit cell in our DFT code, with starts or steps proposed by the learned potential PET-MAD (12 atoms): 63 s on 8 vCPUs (AMD EPYC).", "HSE06 single points in our DFT code, with a search for lower electronic states (216 atoms): 174 s on one H100.", "HSE06 single points in our DFT code, with a search for lower electronic states (215 atoms): 23,888 s on 32 vCPUs (Intel Xeon)."]}